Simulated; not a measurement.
{"material": "amorphous La₇₁Si₂₉ oxide", "family": "amorphous high-κ oxides", "design": {"base": "La", "second": "Si", "second_percent": 29, "third": null, "third_percent": 0, "fourth": null, "fourth_percent": 0, "nitrogen": 0}, "nominal_atomic_percent": {"La": 26.84, "O": 62.19, "Si": 10.96}, "method": "One cell of this glass, which learned potentials quenched from the melt and DFT then relaxed. One cell's values scatter about the glass's. Springs kept the hot anions from pairing. So fast a quench leaves more disorder than a real glass has, and the composition may really crystallise or unmix. VASP then calculated the cells in r²SCAN+rVV10 at one k-point, without spin. A cell counts as relaxed if no force is over 0.15 eV/Å. A learned potential proposes how the ions follow a strain or a field, and directions in which it slides are pinned. That can leave one cell's modulus a fifth too high. The moduli are Voigt's averages, an upper bound. Neighbours are counted within 1.32 times the cation's usual distance to its three nearest anions, and their means are over the cations. The mean bond length averages each kind of bond's median. The formation energy is from the elements' crystals and molecules, whose runs had their own cutoff and k-meshes, with no correction. The electrons' responses are plain r²SCAN's. The spectrum is of independent electrons on a finer mesh, with the empty bands raised by HSE06's shift. Tauc's line is fitted where α is 30,000 to 200,000 per cm, and no gap is given where it ends well below the cells' lowest transitions. The index is at 633 nm, from ε∞ in a finite field, with that spectrum's dispersion.", "check_against_measurements": {"summary": "Against measurements on dense films and bulk glasses of oxides and oxynitrides, this method's mean error, and its root-mean-square error in a change, were: density 1% low and 5% (45 cases); Young's modulus 18% low and 21% (29 cases); index 1% high and 3% (34 cases); dielectric constant κ 3% low and 37% (76 cases); Tauc gap 13% low and 23% (31 cases, and 1 with no value). Over amorphous materials of all sorts, they were 1% high and 2% for 50 bond lengths, and 1% high and 13% for 53 coordination numbers. No formation energy or thermal conductivity was compared.", "properties": {"density": {"bar": "met", "least_change_taken_as_resolved": "12%"}, "Young's modulus": {"bar": "missed, with an error in a change of 21% (23% among films), against a bar of 11% and 64% for predicting no change", "least_change_taken_as_resolved": "26%"}, "refractive index": {"bar": "missed, with an error in a change of 4.1% among films, against a bar of 3.5% and 19% for predicting no change", "least_change_taken_as_resolved": "7%"}, "dielectric constant κ": {"bar": "missed, with an error in a change of 37% (45% among films), against a bar of 15% and 90% for predicting no change", "least_change_taken_as_resolved": "57%"}, "Tauc gap": {"bar": "missed, with an error in a change of 23%, against a bar of 9% and 39% for predicting no change", "least_change_taken_as_resolved": "26%"}, "mean bond length": {"bar": "missed, with an error in a change of 2.7% among films, against a bar of 2% and 22% for predicting no change", "least_change_taken_as_resolved": "4%"}, "mean coordination number": {"bar": "missed, with an error in a change of 13% (15% among films), against a bar of 10% and 69% for predicting no change", "least_change_taken_as_resolved": "17%"}}}, "known_limit": "In the comparison with measurements, five of nine films with much La or Zr had a calculated κ of 1.6 to 1.8 times the measured one, though two of LaLuO₃ had a third too little. So a rise in κ that comes from adding either may not be real.", "atoms_in_the_cell": {"La": 26, "O": 61, "Si": 11}, "density_g_per_cm3": 5.467, "youngs_modulus_gpa": 86.823, "mean_coordination": 6.135, "mean_bond_length_angstrom": 2.333, "formation_energy_ev_per_atom": -3.585, "static_dielectric_constant": 19.577, "refractive_index": 1.933, "tauc_gap_ev": 5.623, "bulk_modulus_gpa": 92.647, "shear_modulus_gpa": 32.305, "electronic_dielectric_constant": 3.643, "hse06_gap_between_levels_at_gamma_ev": 4.956, "failures": [], "structure_from_the_learned_potential": {"cubic_cell_side_angstrom": 11.415, "positions_angstrom": {"La": [[2.398, 6.88, 6.092], [6.641, 6.956, 9.86], [0.386, 3.45, 7.141], [7.619, 8.335, 4.805], [0.15, 3.348, 0.609], [10.512, 0.101, 9.622], [7.548, 3.818, 4.627], [8.679, 0.651, 6.356], [3.773, 4.846, 9.63], [5.332, 2.633, 0.897], [5.595, 1.8, 8.006], [8.625, 3.767, 8.478], [4.823, 6.042, 1.733], [8.105, 0.204, 2.594], [11.104, 9.434, 4.881], [11.003, 5.4, 4.137], [9.927, 6.708, 7.277], [4.374, 10.132, 2.228], [10.184, 8.148, 0.132], [2.308, 0.932, 5.334], [2.606, 0.853, 9.598], [8.178, 4.753, 1.099], [4.955, 9.499, 7.396], [0.965, 11.371, 1.535], [2.468, 8.423, 10.67], [6.37, 10.642, 10.567]], "O": [[5.413, 8.829, 9.436], [1.814, 1.629, 7.555], [1.48, 4.763, 10.43], [2.425, 10.226, 6.488], [7.973, 7.095, 0.547], [0.214, 2.908, 4.769], [1.21, 10.235, 8.951], [5.921, 4.881, 11.227], [0.093, 0.37, 4.377], [6.584, 1.451, 4.044], [6.714, 7.333, 2.835], [7.286, 6.093, 5.904], [10.071, 1.825, 7.938], [1.114, 4.351, 2.54], [10.57, 5.527, 0.011], [5.991, 8.798, 0.819], [4.929, 7.34, 6.135], [4.18, 2.375, 6.128], [2.931, 3.984, 4.431], [3.387, 7.855, 2.46], [8.45, 6.017, 8.932], [2.794, 8.288, 8.157], [0.566, 8.458, 6.879], [1.209, 7.352, 3.987], [4.118, 2.637, 10.062], [6.342, 4.343, 2.514], [5.172, 4.758, 5.549], [1.711, 9.739, 3.154], [2.991, 4.618, 7.016], [9.409, 2.901, 10.804], [6.991, 2.028, 10.134], [0.744, 1.373, 10.956], [10.905, 4.909, 8.819], [0.372, 7.237, 9.855], [4.646, 11.348, 8.904], [4.174, 0.134, 4.196], [7.52, 8.635, 7.28], [10.796, 1.75, 2.285], [9.229, 1.83, 4.333], [9.76, 10.097, 7.62], [5.774, 0.29, 1.191], [5.979, 0.012, 6.205], [6.321, 10.291, 3.798], [2.913, 10.544, 0.333], [5.608, 5.567, 8.053], [9.8, 7.512, 4.971], [7.731, 2.318, 1.255], [8.985, 10.331, 4.661], [8.461, 9.223, 1.923], [0.567, 5.7, 6.245], [11.098, 10.181, 0.073], [7.38, 2.6, 6.844], [3.868, 6.693, 10.984], [3.574, 4.014, 1.811], [8.666, 0.316, 11.29], [8.518, 9.036, 9.771], [2.291, 1.913, 2.777], [0.97, 7.936, 1.328], [9.571, 4.526, 6.381], [7.519, 11.055, 8.43], [9.156, 4.643, 3.097]], "Si": [[7.284, 8.174, 1.576], [2.465, 3.52, 2.893], [5.735, 0.204, 4.615], [0.144, 5.649, 10.107], [8.222, 1.862, 11.186], [5.794, 6.003, 6.492], [8.332, 9.636, 8.263], [1.808, 8.155, 2.695], [3.812, 3.892, 5.817], [1.657, 9.384, 7.658], [10.803, 1.792, 3.924]]}}, "structure_relaxed_by_dft": {"cubic_cell_side_angstrom": 11.415, "positions_angstrom": {"La": [[2.414, 6.86, 6.107], [6.653, 6.957, 9.852], [0.394, 3.442, 7.159], [7.626, 8.337, 4.795], [0.147, 3.348, 0.62], [10.512, 0.092, 9.615], [7.548, 3.834, 4.614], [8.659, 0.652, 6.347], [3.777, 4.845, 9.638], [5.328, 2.635, 0.938], [5.604, 1.789, 8.011], [8.633, 3.761, 8.474], [4.834, 6.059, 1.708], [8.123, 0.209, 2.598], [11.113, 9.43, 4.901], [11.006, 5.381, 4.177], [9.951, 6.718, 7.295], [4.366, 10.138, 2.225], [10.17, 8.153, 0.134], [2.31, 0.924, 5.342], [2.612, 0.844, 9.615], [8.183, 4.756, 1.083], [4.956, 9.504, 7.399], [0.961, 11.376, 1.54], [2.414, 8.417, 10.704], [6.378, 10.656, 10.565]], "O": [[5.474, 8.842, 9.417], [1.818, 1.624, 7.56], [1.474, 4.774, 10.416], [2.436, 10.218, 6.498], [7.969, 7.1, 0.559], [0.241, 2.883, 4.786], [1.222, 10.223, 8.968], [5.938, 4.895, 11.214], [0.094, 0.351, 4.375], [6.602, 1.446, 4.053], [6.691, 7.354, 2.84], [7.283, 6.092, 5.879], [10.064, 1.819, 7.938], [1.091, 4.342, 2.543], [10.55, 5.517, 0.021], [5.998, 8.825, 0.814], [4.936, 7.376, 6.115], [4.194, 2.366, 6.122], [2.886, 3.979, 4.462], [3.377, 7.862, 2.407], [8.455, 6.013, 8.934], [2.802, 8.264, 8.171], [0.566, 8.45, 6.89], [1.24, 7.332, 4.004], [4.11, 2.634, 10.077], [6.35, 4.343, 2.507], [5.145, 4.784, 5.529], [1.689, 9.732, 3.147], [3.003, 4.608, 7.05], [9.41, 2.905, 10.799], [6.994, 2.031, 10.115], [0.741, 1.381, 10.957], [10.884, 4.888, 8.821], [0.314, 7.236, 9.834], [4.641, 11.345, 8.909], [4.17, 0.129, 4.197], [7.535, 8.632, 7.265], [10.783, 1.736, 2.289], [9.233, 1.845, 4.343], [9.772, 10.109, 7.585], [5.755, 0.305, 1.185], [5.987, 11.41, 6.207], [6.318, 10.282, 3.792], [2.906, 10.533, 0.326], [5.598, 5.592, 8.04], [9.808, 7.511, 4.963], [7.724, 2.326, 1.251], [8.995, 10.346, 4.641], [8.477, 9.231, 1.939], [0.586, 5.694, 6.278], [11.102, 10.18, 0.076], [7.37, 2.615, 6.841], [3.87, 6.716, 10.957], [3.578, 4.042, 1.844], [8.655, 0.309, 11.293], [8.564, 9.036, 9.757], [2.291, 1.915, 2.753], [0.925, 7.906, 1.346], [9.584, 4.536, 6.355], [7.531, 11.064, 8.425], [9.176, 4.658, 3.074]], "Si": [[7.284, 8.193, 1.584], [2.452, 3.526, 2.906], [5.737, 0.197, 4.613], [0.117, 5.641, 10.109], [8.22, 1.863, 11.182], [5.789, 6.021, 6.473], [8.347, 9.64, 8.249], [1.795, 8.142, 2.694], [3.807, 3.885, 5.827], [1.668, 9.367, 7.671], [10.808, 1.783, 3.934]]}}, "run_times": ["melt and quench on the learned potential PET-MAD-S 1.6 (with VASP's single points, to correct its pressure), 6 runs (98 to 103 atoms): 5,985 to 9,061 s each on 4 vCPUs (AMD EPYC, Intel Xeon).", "r²SCAN+rVV10 relaxation in VASP, 6 runs (98 to 103 atoms): 505 to 1,500 s each on 16 vCPUs (AMD EPYC, Intel Xeon).", "r²SCAN response to a field in VASP, 4 runs (98 to 103 atoms): 2,466 to 3,856 s each on 16 vCPUs (AMD EPYC, Intel Xeon).", "r²SCAN+rVV10 force constants in VASP, 4 runs (98 to 103 atoms): 580 to 3,560 s each on 16 vCPUs (AMD EPYC, Intel Xeon).", "r²SCAN+rVV10 elastic constants in VASP, 6 runs (98 to 103 atoms): 1,673 to 3,250 s each on 16 vCPUs (AMD EPYC, Intel Xeon).", "HSE06 levels in VASP, 4 runs (98 to 103 atoms): 325 to 555 s each on 16 vCPUs (AMD EPYC, Intel Xeon).", "r²SCAN optical spectrum in VASP, 4 runs (98 to 103 atoms): 952 to 1,930 s each on 16 vCPUs (AMD EPYC)."]}